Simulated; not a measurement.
{"formula": "C2H3KN8O2", "space_group": "P-1", "property": "electronic permittivity and Born charges", "method": {"name": "HSE06 perturbation theory, with the ions held, on the structure from r²SCAN+rVV10", "program": "dft", "known_error": "In our tests of HSE06 on 19 crystals without moments, the electronic permittivity was typically 2% from the measured one, and at worst 35% too low, but no tested crystal was molecular or hydrogen-bonded."}, "notes": ["The indices and the reflectance, at normal incidence, hold well below the gap and above the vibrations, and the polarisability is by Clausius and Mossotti's relation. A single permittivity is a mean over directions, and the single index and the reflectance follow from the mean electronic permittivity. The principal indices are listed lowest first, and the birefringence is their spread.", "Tensors have x along a and y in the plane of a and b, and a Born tensor is that of the atom at its site's listed position, with a row for each direction of the field. An element's sites are numbered in the structure's order.", "The structure's stability wasn't tested in HSE06.", "The remaining notes are on the crystal's structure and ground state.", "The gap in r²SCAN+rVV10 is typically 20 to 30% too narrow, by our tests."], "caution": "The crystal's structure or ground state is in some doubt; see the notes after the results.", "values": {"electronic_permittivity": 2.79, "refractive_index": 1.67, "principal_refractive_indices": [1.414, 1.688, 1.879], "birefringence": 0.465, "reflectance_below_the_gap": 0.063, "electronic_polarisability_Å3_per_formula_unit": 15.1, "electronic_permittivity_tensor": [[2.47, -0.42, 0.06], [-0.42, 2.4, 0.18], [0.06, 0.18, 3.5]], "born_charges_e": [{"site": "K", "mean": 1.35, "tensor": [[1.21, -0.11, -0.03], [-0.09, 1.19, 0.09], [0.03, 0.02, 1.64]]}, {"site": "C1", "mean": 0.74, "tensor": [[0.38, -0.05, 0.22], [0.01, 0.36, -0.01], [0.32, -0.05, 1.48]]}, {"site": "C2", "mean": 1.94, "tensor": [[1.47, -0.72, -0.11], [-0.66, 1.27, 0.47], [0.08, 0.31, 3.09]]}, {"site": "O1", "mean": -1.12, "tensor": [[-1.14, 0.73, 0.12], [0.83, -1.1, -0.17], [0.44, -0.45, -1.12]]}, {"site": "O2", "mean": -1.42, "tensor": [[-0.86, 0.26, -0.53], [0.23, -0.63, 0.16], [-0.88, 0.54, -2.78]]}, {"site": "N1", "mean": -1.07, "tensor": [[-1.29, 0.52, -0.16], [0.56, -0.99, 0.07], [-0.06, 0.01, -0.93]]}, {"site": "N2", "mean": -0.61, "tensor": [[-0.77, 0.38, -0.39], [0.45, -0.66, 0.34], [0.1, -0.16, -0.39]]}, {"site": "N3", "mean": -0.57, "tensor": [[-0.55, 0.24, 0.13], [0.17, -0.5, -0.22], [-0.07, 0.03, -0.66]]}, {"site": "N4", "mean": -1.31, "tensor": [[-1.04, 0.53, 0.15], [0.58, -0.94, -0.35], [0.31, -0.51, -1.94]]}, {"site": "N5", "mean": -0.4, "tensor": [[-0.49, 0.11, -0.23], [0.12, -0.4, 0.23], [-0.15, 0.08, -0.3]]}, {"site": "N6", "mean": -1.46, "tensor": [[-0.53, 0.17, -0.05], [0.18, -0.61, -0.36], [0.12, -0.44, -3.24]]}, {"site": "N7", "mean": -0.24, "tensor": [[-0.02, -0.22, 0.4], [-0.27, -0.14, -0.37], [0.08, -0.1, -0.55]]}, {"site": "N8", "mean": 2.38, "tensor": [[1.38, -1.01, 0.31], [-1.14, 1.23, 0.27], [-0.23, 0.65, 4.53]]}, {"site": "H1", "mean": 0.5, "tensor": [[0.57, -0.12, -0.02], [-0.14, 0.49, 0.02], [0.02, -0.05, 0.45]]}, {"site": "H2", "mean": 0.76, "tensor": [[1.18, -0.66, 0.13], [-0.73, 0.98, -0.15], [-0.13, 0.1, 0.11]]}, {"site": "H3", "mean": 0.52, "tensor": [[0.49, -0.07, 0.08], [-0.09, 0.45, -0.02], [0.01, 0.01, 0.62]]}]}, "structure": {"cell": {"a": 4.584, "b": 6.789, "c": 11.375, "alpha": 83.32, "beta": 86.68, "gamma": 74.77}, "sites": [["K", "2i", 0.0827, 0.2133, 0.1132], ["C", "2i", 0.411, 0.7886, 0.5309], ["C", "2i", 0.4933, 0.2531, 0.6771], ["O", "2i", 0.2426, 0.3794, 0.8863], ["O", "2i", 0.3624, 0.8191, 0.0261], ["N", "2i", 0.2197, 0.3715, 0.6593], ["N", "2i", 0.2294, 0.8797, 0.616], ["N", "2i", 0.3312, 0.3339, 0.4262], ["N", "2i", 0.3304, 0.8239, 0.4141], ["N", "2i", 0.3581, 0.3183, 0.3092], ["N", "2i", 0.364, 0.8109, 0.2178], ["N", "2i", 0.3823, 0.808, 0.7156], ["N", "2i", 0.4981, 0.2544, 0.8805], ["H", "2i", 0.0889, 0.4284, 0.7281], ["H", "2i", 0.1218, 0.9282, 0.3951], ["H", "2i", 0.1439, 0.4061, 0.5751]], "relaxed_in": "r²SCAN+rVV10", "starting_structure": "a measured one from the Crystallography Open Database"}, "ground_state": {"method": "r²SCAN+rVV10", "program": "dft", "energy_above_hull_meV_per_atom": 365, "magnetic_order": "none"}, "notes_on_the_results": {"notes": ["The remaining notes are on the crystal's structure and ground state.", "Its volume ends 5% smaller than in the measured structure from which it began."]}, "run_times": {"this_property": ["HSE06 single point (32 atoms, 18 k-points): 13 s on 16 vCPUs (AMD EPYC).", "HSE06 DFPT permittivity and Born charges with their ground state (32 atoms, 18 k-points, further k-points of its own for the field's response): 1.9 min on 32 vCPUs (Intel Xeon).", "Together these used 63 vCPU-minutes."]}}